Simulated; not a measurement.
{"formula": "TiS2", "space_group": "P-3m1", "property": "point defect", "of": {"defect": "S vacancy"}, "method": {"name": "r²SCAN+rVV10 supercell at one k-point, searched from several starting structures in PBEsol, corrected for its size, and set against HSE06's band edges", "program": "VASP 6.6.1, with our DFT code for the band edges and the permittivity, and pydefect 0.10.1 for the correction", "known_error": "Seven anion vacancies' levels were 0.6 eV from measured ones on average; formation energies were 0.5 eV off for Schottky and Frenkel pairs, nearly all in halides, and a like calculation of neutral oxygen vacancies was 0.8 eV off."}, "caution": "Some of these results are doubtful; see the notes after them.", "values": {"stable_charges": null, "transition_levels": null, "formation_energy_with_fermi_level_at_valence_band_top_eV": null, "formation_energy_with_fermi_level_in_mid_gap_eV": null}, "structure": {"cell": {"a": 3.411, "c": 5.74}, "sites": [["Ti", "1a", 0, 0, 0], ["S", "2d", "1/3", "2/3", 0.2448]], "relaxed_in": "r²SCAN+rVV10", "starting_structure": "a measured one from the Crystallography Open Database"}, "ground_state": {"method": "r²SCAN+rVV10", "program": "our DFT code", "energy_above_hull_meV_per_atom": 0, "magnetic_order": "none"}, "notes_on_the_results": {"notes": ["Charges from +2 to 0 were calculated, in a supercell of 54 atoms whose images lie 10.2 Å apart. There, at one mean-value k-point, away from Γ, VASP relaxed three defect structures with PBEsol, and then, with r²SCAN+rVV10, the best at each charge that the defect held. A relaxation stops, often at its first step in the second functional, once it is predicted to gain under 4 meV more in the first or 8 meV in the second, and that gain is counted. One that runs out of steps may have up to 50 meV left. The size correction (after Kumagai and Oba) uses a static permittivity of 9 to 163 by axis.", "The band edges are HSE06's, by our DFT code, 0.6 eV apart. Aligned by the mean electrostatic potential, HSE06's valence-band top lies 0.19 eV below r²SCAN+rVV10's, and its conduction-band bottom 0.31 eV above r²SCAN+rVV10's, whose gap is 0.12 eV with the supercell's settings. Unless it is said below, a deep level stays put while those edges move, so its depth changes by that edge's shift.", "The defect's levels aren't settled, since at every charge that was calculated some of the charge was in a band, and not on the defect.", "The remaining notes are on the crystal's structure and ground state.", "In r²SCAN+rVV10, a gap as narrow as this crystal's is often half the real one, or less."]}, "run_times": {"this_property": ["Our DFT code, r²SCAN single point, 2 runs (3 atoms): 4 s (196 k-points) and 5 s (847 k-points) on 4 vCPUs (AMD EPYC).", "Our DFT code, r²SCAN single point with band energies, 4 runs (3 atoms): from 4 s (450 k-points, bands at 6 k-points) to 6 s (450 k-points, bands at 232 k-points) on 4 vCPUs (AMD EPYC), summing to 20 s.", "Our DFT code, HSE06 single point with band energies (3 atoms, 288 k-points, bands at 3 k-points): 19 s on 16 vCPUs (AMD EPYC).", "Our DFT code, HSE06 single point (3 atoms, 288 k-points): 8 s on 16 vCPUs (AMD EPYC).", "Our DFT code, r²SCAN DFPT Γ-point phonons, permittivity and Born charges with their ground state (3 atoms, 847 k-points, 1,372-point k-mesh for the density and further k-points of its own for the field's response): 27 s on 16 vCPUs (AMD EPYC).", "pydefect, finite-size charge corrections: 2 s on 4 vCPUs (Intel Xeon).", "Its runs, timed or not, include those on the perfect crystal, and any on an element, but not those behind its hull of competing phases."]}}